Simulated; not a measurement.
{"formula": "BaS3", "space_group": "P-42_1m", "property": "point defect", "of": {"defect": "As on S's site", "site": ["S", "2c", 0, 0.5, 0.2069]}, "method": {"name": "r²SCAN+rVV10 supercell at one k-point, searched from several starting structures in PBEsol, corrected for its size, and set against HSE06's band edges", "program": "VASP 6.6.1, with our DFT code for the band edges and the permittivity, and pydefect 0.10.1 for the correction", "known_error": "Twenty-four acceptors' levels were 0.26 eV from measured ones on average, and mostly too deep; formation energies were 0.5 eV off for Schottky and Frenkel pairs, nearly all in halides, and a like calculation of neutral oxygen vacancies was 0.8 eV off."}, "notes": ["Charges from +1 to −1 were calculated, in a supercell of 48 atoms whose images lie 9.7 Å apart. There, at one mean-value k-point, away from Γ, VASP relaxed eleven defect structures with PBEsol, and then, with r²SCAN+rVV10, the best at each charge that the defect held. A relaxation stops, often at its first step in the second functional, once it is predicted to gain under 4 meV more in the first or 8 meV in the second, and that gain is counted. One that runs out of steps may have up to 50 meV left. The size correction (after Kumagai and Oba) uses a static permittivity of 10.1 to 11.8 by axis. Of two sites it is on the one that is lowest at a charge of −1, by 1.37 eV in PBEsol. Its other charges were started only there, and on another site its levels may differ.", "The remaining notes are on the crystal's structure and ground state.", "The gap in r²SCAN+rVV10 is typically 20 to 30% too narrow, by our tests."], "caution": "Some of these results are doubtful; see the notes after them.", "structure": {"cell": {"a": 6.874, "c": 4.16}, "sites": [["Ba", "2a", 0, 0, 0], ["S", "2c", 0, 0.5, 0.2069], ["S", "4e", 0.1797, 0.6797, 0.4775]], "relaxed_in": "r²SCAN+rVV10", "starting_structure": "a calculated one from the Materials Project"}, "values": {"host_band_gap_eV": 2.47, "stable_charges": [1, 0, -1], "transition_levels": [{"charges": "+1/0", "above_valence_band_eV": 0.42, "below_conduction_band_eV": 2.05}, {"charges": "0/-1", "above_valence_band_eV": 1.28, "below_conduction_band_eV": 1.19}], "formation_energy_with_fermi_level_at_valence_band_top_eV": {"+1": 0.69, "0": 1.12, "-1": 2.4}, "formation_energy_with_fermi_level_in_mid_gap_eV": 1.12, "growth_for_these_energies": {"favours_the_defect": "most", "chemical_potentials_from_elements_at_0_K_eV": {"As": -0.83, "S": -0.19}, "in_equilibrium_with": ["solid BaS from the Materials Project", "solid Ba₃As₂S₈ (structure by analogy)"]}, "unpaired_electrons": {"+1": 0, "0": 1, "-1": 0}, "capture_of_a_carrier": {"charge_before": -1, "captures": "hole", "zero_phonon_line_eV": 1.28, "relaxation_energy_eV": 0.38, "mean_phonon_energy_meV": 29, "huang_rhys_factor": 13.1, "classical_barrier_to_nonradiative_capture_eV": 0.53, "emission_peak_if_radiative_eV": 0.9, "emission_width_at_300_K_eV": 0.35}}, "ground_state": {"method": "r²SCAN+rVV10", "program": "our DFT code", "energy_above_hull_meV_per_atom": 0, "magnetic_order": "none"}, "notes_on_the_results": {"notes": ["Aligned by the mean electrostatic potential, HSE06's valence-band top lies 0.44 eV below r²SCAN+rVV10's, and its conduction-band bottom 0.30 eV above r²SCAN+rVV10's, whose gap is 1.73 eV with the supercell's settings. Unless it is said below, a deep level stays put while those edges move, so its depth changes by that edge's shift.", "At a charge of −1, it has 2 S at 2.26 Å, where S had 2 S at 2.08 Å. At a charge of 0, with one unpaired electron and 51% of the atoms' spin on one As, it has 2 S at 2.20 Å, where S had 2 S at 2.08 Å. At a charge of +1, it has 3 S at 2.13 to 2.49 Å, where S had 2 S at 2.08 Å, and lies 0.8 Å off the site.", "At a charge of −1 the defect can capture a hole from the valence-band top, which frees 1.28 eV. The atoms then move, by 2.8 amu^½ Å in mass-weighted distance, and give 0.38 eV to phonons, so the emission peaks at 0.90 eV. Of that relaxation, 0.16 eV is the correction for the cell's size, mostly for the ions' polarisation beyond it. The motion and its forces are only those within the cell. By the forces that set off that motion, the phonons' mean energy is 29 meV, and so the Huang–Rhys factor is 13. That makes the band 0.25 eV wide at half its height in the cold, and 0.35 eV at 300 K. The two states' parabolas cross 0.53 eV up, which is the classical barrier to capture without light. Any error in HSE06's gap passes into these energies. Stiff modes rule the phonons' mean energy, so the Huang–Rhys factor is a lower bound. In our tests in GaN, this method's emission peaks were 0.15 to 0.9 eV too low.", "With the Fermi level less than 0.07 eV below the conduction-band bottom its energy is below zero, so it would form until it had pushed the Fermi level back.", "The level (+1/0) lies inside r²SCAN's own valence band, and would leave the gap if it moved with that edge to HSE06's. Only the nearest neighbours are listed, so longer bonds may be left out. HSE06 often makes so wide a gap too narrow, by a few tenths of an eV or, in the widest, by over 2 eV, so levels may lie further from one edge or both than is given, and one just inside the true gap may be missed. The edges' error also passes into the formation energies of charged states, and of those with a shallow or localised carrier.", "The remaining notes are on the crystal's structure and ground state.", "Learned potentials relaxed some other structures of this formula and put them higher, and DFT didn't calculate them, so one may still be lower."]}, "run_times": {"this_property": ["Our DFT code, r²SCAN single point, 2 runs (8 atoms): 5 s (48 k-points) and 9 s (192 k-points) on 4 vCPUs (AMD EPYC).", "Our DFT code, r²SCAN single point with band energies, 4 runs (8 atoms): from 6 s (48 k-points, bands at 5 k-points) to 11 s (48 k-points, bands at 54 k-points) on 4 vCPUs (AMD EPYC), summing to 32 s.", "Our DFT code, HSE06 single point with band energies (8 atoms, 54 k-points, bands at 1 k-point): 25 s on 16 vCPUs (AMD EPYC).", "Our DFT code, r²SCAN DFPT Γ-point phonons, permittivity and Born charges with their ground state (8 atoms, 72 k-points, further k-points of its own for the field's response): 16 s on 16 vCPUs (AMD EPYC).", "pydefect, finite-size charge corrections, 11 runs: 2 to 3 s each on 4 vCPUs, summing to 27 s.", "Its runs, timed or not, include those on the perfect crystal, and any on an element, but not those behind its hull of competing phases."]}}